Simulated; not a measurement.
{"formula": "Pr2GaSbO7", "space_group": "Imma", "property": "effective masses", "method": {"name": "r²SCAN without spin–orbit coupling or phonons, as the bare bands' conductivity masses, averaged over each edge's carriers at 300 K", "program": "Our DFT code and BoltzTraP2 26.3.1"}, "notes": ["A carrier's mass is the harmonic mean over directions.", "The distance to the next band is the least at one k-point, among the states within 0.1 eV of the edge.", "Real 4f levels, which are left out, can lie within the gap, and then take the place of a band edge.", "Coordinates of k are in the reciprocal axes of the conventional cell.", "The remaining notes are on the crystal's structure and ground state.", "Pr is calculated as trivalent, with its 4f electrons held in the core, so their moment and levels are left out. Its PAW file is pslibrary's, regenerated with an added f projector that was set by agreement with VASP.", "Pr's filled 4f level can really lie above the anions' bands, and narrow the gap greatly.", "The gap in r²SCAN is usually too narrow, unless a real 4f level lies inside it.", "The ground state's values with spin–orbit coupling are our DFT code's without it, plus the changes that VASP finds in r²SCAN, since our DFT code can't add it with our PAW files that hold 4f electrons in the core."], "caution": "Some of these results are doubtful; see the notes after them.", "values": {"electron_mass_mₑ": 0.36, "electron_masses_by_direction_mₑ": {"along a": 0.34, "along c": 0.37, "along b": 0.38}, "electron_density_of_states_mass_mₑ": 0.35, "effective_density_of_conduction_states_at_300_K_per_cm3": 5.3e+18, "conduction_bottom_at": "Γ", "distance_to_the_next_conduction_band_eV": 1.53, "hole_mass_mₑ": 3.5, "hole_masses_by_direction_mₑ": {"along a": 2.5, "along b": 3.2, "along c": 6.7}, "hole_density_of_states_mass_mₑ": 4.9, "effective_density_of_valence_states_at_300_K_per_cm3": 2.7e+20, "valence_top_at": "near k = (0.63, 0, 0)", "distance_to_the_next_valence_band_eV": 0.17}, "structure": {"cell": {"a": 7.357, "b": 7.472, "c": 10.481}, "sites": [["Pr", "4a", 0, 0, 0], ["Pr", "4c", 0.25, 0.25, 0.25], ["Ga", "4d", 0.25, 0.25, 0.75], ["Sb", "4b", 0, 0, 0.5], ["O", "4e", 0, 0.25, 0.1252], ["O", "4e", 0, 0.25, 0.4249], ["O", "4e", 0, 0.25, 0.827], ["O", "16j", 0.1984, 0.0439, 0.6245]], "relaxed_in": "r²SCAN", "starting_structure": "a guess, made by putting other elements into another crystal's structure, and relaxing or resizing it with learned potentials"}, "ground_state": {"method": "r²SCAN", "program": "our DFT code", "energy_above_hull_meV_per_atom": 18, "magnetic_order_without_4f_moments": "none"}, "notes_on_the_results": {"on_the_method": {"known_error": "We have no test on bands as narrow as its holes', whose masses depend strongly on the functional, and whose real carriers often hop as small polarons."}}, "run_times": {"this_property": ["Our DFT code, r²SCAN single point with band energies, 6 runs (22 atoms, 3×3×3 k-mesh): from 6 s (bands at 38 k-points) to 31 s (bands at 246 k-points) on 16 vCPUs, summing to 1.9 min.", "Our DFT code, r²SCAN single point with band energies (22 atoms, 3×3×3 k-mesh, bands at 1 k-point): 10 s on 4 vCPUs (Intel Xeon).", "BoltzTraP2, band interpolation and Boltzmann transport (22 atoms, 4 bands, 429 irreducible k-points): 12 s on 4 vCPUs (Intel Xeon).", "Together these used 32 vCPU-minutes."]}}